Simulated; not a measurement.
{"formula": "Cs3Pm3NpS8", "space_group": "R-3m", "property": "electric field gradients and quadrupole couplings", "method": {"name": "r²SCAN+rVV10", "program": "our DFT code", "known_error": "In our tests on 74 crystals, none a known magnet or with a U, 83 quadrupole couplings lay typically 10% from the measured ones, but small ones can be far off, and in four salts with nearly degenerate d orbitals Fe's Mössbauer splittings were mostly 1.6 to 3 times too large."}, "notes": ["The gradients are for atoms at rest. Vzz is the tensor's principal value of largest size. A coupling is the size of eQVzz/h, for the isotope's tabulated quadrupole moment Q (Stone, IAEA, INDC(NDS)-0833, 2021). A site's number counts its element's sites in the structure's order.", "Spin–orbit coupling is left out, which can move the gradients at and beside Np. In our tests it moved some heavy elements' by next to nothing, and Bi's in Bi₂Se₃ by over half.", "The gradients are those of the magnetic state, whose order, uneven filling of the orbitals or slight distortion can give a site a gradient or an asymmetry that the structure's symmetry forbids. Where it makes a site's atoms differ, the largest is given. An NQR line leaves out the hyperfine field of that order, which would split it.", "Any hyperfine field from the 4f moments of Pm is left out.", "The remaining notes are on the crystal's structure and ground state.", "Pm is calculated as trivalent, with its 4f electrons held in the core, so their moment and levels are left out. Its PAW file is pslibrary's, regenerated with an added f projector that was set by agreement with VASP.", "A partly filled 5f shell has several states in r²SCAN, and a calculation can end in one that is up to 0.1 eV per atom above the lowest, with another gap and another ranking of the magnetic orders.", "The ground state's moments on neptunium are the spins alone, without the orbital moments that spin–orbit coupling brings. The real moments on neptunium, and their order, may be quite different, or they may vanish.", "r²SCAN puts the filled 5f levels of neptunium too high and the empty ones too low, so the real gap may be much wider than r²SCAN's.", "The ground state's values with spin–orbit coupling are our DFT code's without it, plus the changes that VASP finds in r²SCAN, since our DFT code can't add it with our PAW files that hold 4f electrons in the core.", "r²SCAN+rVV10 can choose the wrong magnetic order, or give one to a crystal that really has none."], "caution": "The crystal's structure or ground state is in some doubt; see the notes after the results.", "values": {"sites": {"Cs": {"Vzz_1e21_V_per_m2": -14.1, "asymmetry": 0.41, "isotope": "133Cs", "quadrupole_coupling_size_MHz": 1.17, "highest_NQR_line_MHz": 0.247}, "Pm": {"Vzz_1e21_V_per_m2": null}, "Np": {"Vzz_1e21_V_per_m2": null}, "S1": {"Vzz_1e21_V_per_m2": 0.5, "asymmetry": 0.0, "Vzz_axis": "along c", "isotope": "33S", "quadrupole_coupling_size_MHz": 0.845, "highest_NQR_line_MHz": 0.422}, "S2": {"Vzz_1e21_V_per_m2": -0.81, "asymmetry": 0.19, "Vzz_axis": "along c", "isotope": "33S", "quadrupole_coupling_size_MHz": 1.36, "highest_NQR_line_MHz": 0.682}}}, "structure": {"cell": {"a": 8.23, "c": 24.507}, "sites": [["Cs", "9d", 0.5, 0, 0.5], ["Pm", "9e", 0.5, 0, 0], ["Np", "3a", 0, 0, 0], ["S", "6c", 0, 0, 0.2714], ["S", "18h", 0.1603, 0.8397, 0.0604]], "relaxed_in": "r²SCAN+rVV10", "starting_structure": "a calculated one from the Alexandria database"}, "ground_state": {"method": "r²SCAN+rVV10", "program": "our DFT code", "energy_above_hull_meV_per_atom": 17, "magnetic_order_without_4f_moments": "antiferromagnetic"}, "notes_on_the_results": {"notes": ["In 10²¹ V/m², Vzz comes out as +6.27 (asymmetry 0.03) at Pm. That isn't given as a value, since the 4f electrons are frozen as a round shell, which leaves out their own gradient.", "In 10²¹ V/m², Vzz comes out as −1.31 (asymmetry 0.06) at Np. That isn't given as a value, since the f shell may be partly filled, and this calculation can't be relied on for which of its orbitals are filled.", "By Löwdin's projections, S1's p orbital along the axis of Vzz holds 1.58 electrons, and the two across it 1.60 each on average; S2's p orbital along the axis of Vzz holds 1.58 electrons, and the two across it 1.57 each on average. These counts move charge from anions to cations, so they compare only between sites with like neighbours, and to about 0.03 electron. In our tests an imbalance of under 0.2 electron followed the gradient poorly.", "The remaining notes are on the crystal's structure and ground state.", "The spins lie 8.2 Å or more apart and hardly couple, so they would be paramagnetic at all but the lowest temperatures.", "The ground state's band edges weren't searched for again with spin–orbit coupling, so its gap with that may be too wide."]}, "run_times": {"this_property": ["Our DFT code, r²SCAN+rVV10 single point with electric field gradients (30 atoms, 54 k-points, spin-polarised): 59 s on 16 vCPUs (AMD EPYC).", "Our DFT code, r²SCAN+rVV10 single point (30 atoms, 54 k-points, spin-polarised): 68 s on 16 vCPUs (AMD EPYC).", "Together these used 34 vCPU-minutes."]}}